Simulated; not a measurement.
{"formula": "LiLuW2O8", "space_group": "P2/c", "property": "band gap", "method": {"name": "HSE06, without phonons or spin–orbit coupling, but for the values that name the coupling", "program": "our DFT code"}, "notes": ["The change that spin–orbit coupling makes to the gap is from HSE06 made self-consistent with it.", "Coordinates of k are in the reciprocal axes of the conventional cell."], "structure": {"cell": {"a": 4.96, "b": 5.863, "c": 10.825, "beta": 115.05}, "sites": [["Li", "2e", 0, 0.2271, 0.25], ["Lu", "2f", 0.5, 0.8178, 0.25], ["W", "4g", 0.2654, 0.32, 0.0153], ["O", "4g", 0.1575, 0.3934, 0.5983], ["O", "4g", 0.2283, 0.1258, 0.1335], ["O", "4g", 0.2809, 0.136, 0.8865], ["O", "4g", 0.3446, 0.4056, 0.3885]], "relaxed_in": "r²SCAN", "starting_structure": "a calculated one from the Materials Project"}, "values": {"band_gap_eV": 5.11, "gap_type": "indirect", "valence_top_at": "zone-boundary point k = (0.5, 0, 0)", "conduction_bottom_at": "zone-boundary point k = (0, 0.5, 0)", "least_direct_gap_eV": 5.24, "least_direct_gap_at": "zone-boundary point k = (0, 0.5, 0)", "band_gap_with_spin_orbit_eV": 5.1, "least_direct_gap_with_spin_orbit_eV": 5.22}, "ground_state": {"method": "r²SCAN", "program": "our DFT code", "energy_above_hull_meV_per_atom": 0, "band_gap_eV": 4.02, "band_gap_with_spin_orbit_eV": 3.97, "magnetic_order": "none"}, "notes_on_the_results": {"notes": ["The remaining notes are on the crystal's structure and ground state.", "An estimate puts this formula's other structure higher. It rests on a stored DFT result in VASP's r²SCAN, shifted by a fit to the scale of our DFT code's r²SCAN. Only the shift depends on a structure that a learned potential relaxed."], "on_the_method": {"known_error": "In our tests on 35 oxides of early transition metals to which it gave over 4 eV, HSE06's gap was always wider than the measured one, mostly an edge of absorption, by 1.0 eV on average."}}, "run_times": {"this_property": ["Our DFT code, HSE06 single point with band energies, 2 runs (24 atoms): 22 s (18 k-points, bands at 2 k-points) and 33 s (16 k-points, bands at 7 k-points) on 16 vCPUs (AMD EPYC).", "Our DFT code, HSE06+SOC single point with band energies (24 atoms, 18 k-points, bands at 2 k-points): 2.2 min on 32 vCPUs (AMD EPYC).", "Together these used 85 vCPU-minutes."]}}